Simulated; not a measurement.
{"formula": "ThNiSiH", "space_group": "P3m1", "property": "electric field gradients and quadrupole couplings", "method": {"name": "r²SCAN", "program": "our DFT code", "known_error": "In our tests on 74 crystals, 83 quadrupole couplings of various elements lay typically 10% from the measured ones, and within 25% four times in five, though small ones can be far off."}, "notes": ["The gradients are for atoms at rest. Vzz is the tensor's principal value of largest size. A coupling is the size of eQVzz/h, for the isotope's tabulated quadrupole moment Q (Stone, IAEA, INDC(NDS)-0833, 2021).", "Spin–orbit coupling is left out, which can move the gradients at and beside Th. In our tests it moved some heavy elements' by next to nothing, and Bi's in Bi₂Se₃ by over half.", "The gradient at Ni is less sure than the known error says. In our repeats of gradients over 0.3 × 10²¹ V/m² that passed our other checks, our DFT code's and VASP's sizes differed by over a quarter at 17 of 48 sites of Ni and 12 of 44 of Ir, against 4% of all others.", "We haven't compared a gradient at Th with measurement, so the known error doesn't cover it.", "Our tests had no ²H."], "caution": "Some of these results are doubtful; see the notes after them.", "values": {"sites": {"Th": {"Vzz_1e21_V_per_m2": 0.08, "asymmetry": 0.0, "isotope": "229Th", "quadrupole_coupling_size_MHz": 5.69, "highest_NQR_line_MHz": 1.71}, "Ni": {"Vzz_1e21_V_per_m2": 2.58, "asymmetry": 0.0, "isotope": "61Ni", "quadrupole_coupling_size_MHz": 10.1, "highest_NQR_line_MHz": 5.04}, "Si": {"Vzz_1e21_V_per_m2": 1.09, "asymmetry": 0.0}, "H": {"Vzz_1e21_V_per_m2": 0.18, "asymmetry": 0.0, "Vzz_axis": "along c (towards a neighbouring Ni)", "isotope": "2H", "quadrupole_coupling_size_MHz": 0.013, "highest_NQR_line_MHz": 0.009}}}, "structure": {"cell": {"a": 4.113, "c": 4.112}, "sites": [["Th", "1a", 0, 0, 0], ["Ni", "1b", "1/3", "2/3", 0.4711], ["Si", "1c", "2/3", "1/3", 0.5124], ["H", "1b", "1/3", "2/3", 0.0798]], "relaxed_in": "r²SCAN", "starting_structure": "a calculated one from the Alexandria database"}, "ground_state": {"method": "r²SCAN", "program": "our DFT code", "energy_above_hull_meV_per_atom": 0, "magnetic_order": "none"}, "notes_on_the_results": {"notes": ["At Th, Ni and Si, a coarser mesh of k-points may change the gradient by up to a quarter, or by 0.04 × 10²¹ V/m² where it is small."]}, "run_times": {"this_property": ["Our DFT code, r²SCAN single point with electric field gradients, 2 runs (4 atoms): 21 s (20×20×20 k-mesh) and 61 s (27×27×27 k-mesh) on 16 vCPUs (Intel Xeon)."]}}